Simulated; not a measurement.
{"formula": "LiBa3RuIrO9", "space_group": "P6_3mc", "property": "effective masses", "method": {"name": "r²SCAN without spin–orbit coupling or phonons, as the bare bands' conductivity masses, averaged over each edge's carriers at 300 K", "program": "The DFT code and BoltzTraP2 26.3.1", "known_error": "We have no test on magnets or on bands as narrow as its holes', whose masses depend strongly on the functional, and whose real carriers often hop as small polarons."}, "notes": ["A carrier's mass is the harmonic mean over directions.", "The distance to the next band is the least at one k-point, among the states within 0.1 eV of the edge.", "A density-of-states mass is that of one band with both spins which would hold as many carriers.", "Spin–orbit coupling on its heavy atoms can change the masses markedly.", "The moments are held in their order, which a real crystal may have lost at 300 K. Another order, even of nearly the same energy, can halve or double a heavy mass.", "The remaining notes are on the crystal's structure and ground state.", "The magnetic orders were compared without spin–orbit coupling, which is strong on Ru and Ir, and can change which is lowest.", "r²SCAN can choose the wrong magnetic order, or give one to a crystal that really has none."], "caution": "Some of these results are doubtful; see the notes after them.", "values": {"electron_mass_mₑ": 2.4, "electron_masses_by_direction_mₑ": {"in the ab plane": 2.0, "along c": 4.3}, "electron_density_of_states_mass_mₑ": 3.2, "effective_density_of_conduction_states_at_300_K_per_cm3": 1.4e+20, "conduction_bottom_at": "M", "distance_to_the_next_conduction_band_of_its_spin_eV": 0.0, "distance_to_the_conduction_bottom_of_the_other_spin_eV": 0.78, "hole_mass_mₑ": 3.6, "hole_masses_by_direction_mₑ": {"in the ab plane": 7.8, "along c": 1.7}, "hole_density_of_states_mass_mₑ": 4.5, "effective_density_of_valence_states_at_300_K_per_cm3": 2.4e+20, "valence_top_at": "M", "distance_to_the_next_valence_band_of_its_spin_eV": 0.01, "distance_to_the_valence_top_of_the_other_spin_eV": 0.28}, "structure": {"cell": {"a": 5.793, "c": 14.239}, "sites": [["Li", "2a", 0, 0, 0], ["Ba", "2a", 0, 0, 0.2539], ["Ba", "2b", "1/3", "2/3", 0.0889], ["Ba", "2b", "1/3", "2/3", 0.4143], ["Ru", "2b", "1/3", "2/3", 0.8509], ["Ir", "2b", "1/3", "2/3", 0.6565], ["O", "6c", 0.1744, 0.8256, 0.5867], ["O", "6c", 0.1738, 0.8262, 0.9175], ["O", "6c", 0.4831, 0.5169, 0.7504]], "relaxed_in": "r²SCAN", "starting_structure": "a calculated one from the Materials Project"}, "ground_state": {"method": "r²SCAN", "program": "dft", "energy_above_hull_meV_per_atom": 0, "magnetic_order": "ferrimagnetic"}, "notes_on_the_results": {"notes": ["The gap of these bands, 0.62 eV, is well under HSE06's, 1.66, so their edges may be other states than the real ones, or have other shapes.", "The remaining notes are on the crystal's structure and ground state.", "Without a U, the gap in r²SCAN of a compound with moments on an open d shell can be several times too narrow."]}, "run_times": {"this_property": ["r²SCAN single point with band energies, 6 runs (30 atoms, 147 k-points, spin-polarised): from 45 s (bands at 16 k-points) to 6.6 min (bands at 320 k-points) on 16 vCPUs (Intel Xeon), summing to 20 min.", "BoltzTraP2, band interpolation and Boltzmann transport (30 atoms, 16 bands, 277 irreducible k-points): 10 s on 4 vCPUs (AMD EPYC).", "Together these used 5.4 vCPU-hours."]}}